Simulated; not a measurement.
{"formula": "Ag2TiI6O18", "space_group": "R-3", "property": "band gap under pressure", "method": {"name": "r²SCAN, from cells of slightly less and more volume with the shape and atoms relaxed, at 0 K", "program": "dft", "known_error": "In our tests of r²SCAN on nine mostly stiff crystals without moments, the gap's dE/d ln V was on average 1.0 eV from the measured one and its dE/dP 7 meV per GPa, though a soft crystal's error per GPa can be many times that."}, "notes": ["The slopes leave out spin–orbit coupling, which can change them.", "The remaining notes are on the crystal's structure and ground state.", "r²SCAN puts Cu's and Ag's filled d levels too high, so such a compound's gap is typically 0.8 to 1.5 eV too narrow, and can close.", "With spin–orbit coupling a gap in r²SCAN is usually too narrow, so it needn't be nearer the real one than the gap without."], "values": {"gap_slope_with_pressure_meV_per_GPa": -40.6, "gap_slope_with_log_volume_eV": 1.41, "least_direct_gap_slope_with_log_volume_eV": 1.46, "hydrostatic_bulk_modulus_GPa": 34.6}, "structure": {"cell": {"a": 10.895, "c": 11.394}, "sites": [["Ag", "6c", 0, 0, 0.3159], ["Ti", "3a", 0, 0, 0], ["I", "18f", 0.005, 0.397, 0.7735], ["O", "18f", 0.0721, 0.5767, 0.3585], ["O", "18f", 0.0773, 0.5518, 0.112], ["O", "18f", 0.0818, 0.1675, 0.101]], "relaxed_in": "r²SCAN", "starting_structure": "a measured one from the Crystallography Open Database"}, "ground_state": {"method": "r²SCAN", "program": "dft", "energy_above_hull_meV_per_atom": 1, "band_gap_eV": 2.64, "band_gap_with_spin_orbit_eV": 2.47, "magnetic_order": "none"}, "notes_on_the_results": {"notes": ["With 2% less and more volume (steps of 0.02 in ln V), and the shape and atoms relaxed, the pressure changes by +0.74 and −0.64 GPa, which is a bulk modulus of 34.6 GPa. Each 1% of volume changes a by 0.23% and c by 0.53%.", "The r²SCAN gap changes by −31 meV when squeezed and by +25 meV when stretched, so dE/d ln V is 1.41 eV and dE/dP is −40.6 meV per GPa.", "The least direct gap changes by −32 meV when squeezed and by +27 meV when stretched, so its dE/d ln V is 1.46 eV and its dE/dP is −42.2 meV per GPa."]}, "run_times": {"this_property": ["r²SCAN relaxation in a fixed cell, 5 runs (27 atoms, 5×5×5 k-mesh): from 15 s (1 step) to 46 s (8 steps) on 16 vCPUs (AMD EPYC), summing to 2.5 min.", "r²SCAN single point with band energies, 3 runs (27 atoms, bands at 31 k-points): from 11 s (32 k-points) to 13 s (3×3×3 k-mesh) on 16 vCPUs (AMD EPYC), summing to 35 s.", "Together these used 49 vCPU-minutes."]}}